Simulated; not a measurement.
{"material": "amorphous SiO₂/largely crystalline HfO₂ with an oxide layer of Ag, at 10.9×10¹⁴ cations/cm²", "family": "thinner and thicker dipole layers between amorphous silica and largely crystalline hafnia", "design": {"dopant": "Ag", "codopant": null, "share": 50, "cations": 12}, "added_cations_1e14_per_cm2": {"Ag": 10.88}, "method": "Learned potentials made this structure. NEP89 quenched the two films, and PET-MAD relaxed them, and then, with every mass set to 25 u, melted the middle of the stack at 5000 K, held it at 3200 K for 4.5 ps, cooled it to 1400 K in 9 ps and then to 100 K, and relaxed it. r²SCAN at 500 eV (PAW, Γ point, dipole correction) then relaxed it for up to 12 steps, towards 0.12 eV/Å. Atoms tagged 0 stayed where the potentials put them, and those tagged 2 moved as one body. The undoped stacks' and crystalline oxides' values were calculated beforehand in the DFT code, with the same PAW files. A threshold shift is the vacuum step of a blank, which is the same stack with a layer of HfO₂, less this stack's. The blank's layer has as many cations as this one. What HSE06 adds to the blank is taken from a blank with eight. No cell was tested for whether bonds still join the silica to the hafnia.", "check_against_measurements": "At this dose the method failed its check. With La, Al and Y, mean shifts from the blank were 0.37 V off, where predicting no shift gives 0.29, though the three came out in the measured order. From the stack with no layer, which wasn't the check's zero, they were 0.20 V off. The measured values were interpolated or scaled from other doses, and the other elements and quantities are unchecked at this one. No measured shift was compared for Ag.", "limits": "There is no silicon channel, gate metal or fixed charge, and the layer was put at the interface by hand. The potentials have no explicit long-range electrostatics. PET-MAD's energies favour large dipoles more than r²SCAN's do, so it probably exaggerates differences between layers. The slab's free faces can set its gap. The melt's height is fixed by an assumed volume for each oxide, which the added thickness mostly repeats.", "note": "This is one small glass. Its step scatters from glass to glass by 0.6 to 1.2 V, depending on the layer, so only the mean of many is a prediction. A state's shares are as the DFT code divides it among the atoms, and another division would give other shares.", "zero_of_the_shifts": "The blank only adds HfO₂ to HfO₂, which should shift nothing, yet its vacuum step lies 0.41 ± 0.05 V from that of the stack with no layer, for an unknown cause. So the zero of these shifts is unsure by about that much, and those from the blank were mostly more negative than the measured ones.", "threshold_shift_of_all_cells_V": {"mean": -1.134, "standard_error": 0.082, "cells": 111, "mean_from_the_stack_with_no_layer": -0.73}, "r2SCAN": {"vacuum_step_hafnia_less_silica_eV": -0.706, "slab_gap_eV": 1.322, "highest_filled_state_shares": {"Si": 0.01, "O": 0.41, "Hf": 0.02, "Ag": 0.56}, "lowest_empty_state_shares": {"Si": 0.01, "O": 0.37, "Hf": 0.03, "Ag": 0.59}, "threshold_shift_V": -1.019, "largest_force_left_eV_per_angstrom": 1.077, "dopants": {"Ag": {"effective_coordination_number": 2.92, "oxygen_bond_angstrom": 2.293, "share_of_its_oxygens_on_Si": 0.57, "share_of_its_oxygens_on_Hf": 0.52}}, "Si_O_Si_bridges": 44, "oxygens_on_one_Si": 8, "O_O_bonds": 0}, "structure_from_the_learned_potentials": {"cell_angstrom": [10.5, 10.5, 30.0], "elements": "Si Si O O O O Si Si O Si Si Si O O Si O O O O O Si Si Si O Si Si O O Si Si O Si O O O O O Si Si O O O O O O O O O O O Si O Si O O O Si O O O Si O O O O O O O O Si Si O O O O O O O O Hf Hf O Hf Hf O O Hf O O Hf Hf O O O Hf O O O O O O O Hf O O Hf Hf Hf Hf O O Hf Hf O O O Hf Hf O O O O O O Hf O O Hf Hf O O O O Hf O O Hf O O O Hf O Hf O Ag Ag Ag Ag Ag Ag O Ag O Ag O O Ag O Ag O Ag Ag", "tags": "010100010111011111010101011000001110111100011011101101011010000110011010122222112222222112211212121211111112222112212221112122121212211111221111111111111111111111", "positions_angstrom": [[0.085, 1.847, 6.568], [1.046, 9.238, 10.004], [5.733, 1.923, 9.23], [1.536, 3.139, 11.895], [9.48, 2.924, 5.936], [9.494, 8.159, 6.508], [8.336, 3.964, 6.563], [9.459, 6.294, 12.564], [6.788, 7.422, 6.278], [3.066, 2.733, 11.588], [6.771, 1.776, 10.472], [2.199, 10.331, 11.776], [6.843, 3.628, 5.989], [3.572, 6.863, 11.412], [5.113, 7.488, 11.13], [5.358, 4.547, 16.197], [6.396, 6.532, 10.727], [8.115, 6.422, 13.466], [8.656, 5.58, 6.459], [8.187, 8.28, 15.512], [0.212, 9.227, 6.859], [0.509, 4.229, 11.297], [4.4, 2.756, 8.835], [10.101, 4.78, 12.522], [8.275, 7.118, 6.94], [7.805, 7.253, 10.199], [0.603, 10.402, 11.142], [4.267, 8.167, 5.496], [3.259, 9.254, 6.247], [3.869, 7.798, 8.615], [1.657, 8.867, 6.135], [5.261, 3.991, 6.25], [6.079, 2.014, 14.036], [9.006, 6.506, 10.998], [0.067, 7.225, 13.3], [4.216, 2.88, 5.625], [7.781, 8.776, 10.772], [6.915, 9.582, 11.931], [5.106, 5.432, 14.821], [3.55, 3.235, 10.116], [1.594, 2.156, 6.019], [10.28, 0.24, 6.372], [2.362, 7.375, 9.043], [4.91, 8.236, 9.73], [2.637, 9.548, 10.379], [8.092, 7.309, 8.56], [8.296, 1.762, 9.868], [3.093, 1.143, 11.747], [6.544, 2.971, 11.574], [3.715, 9.208, 7.817], [5.714, 3.169, 12.98], [5.991, 6.814, 15.022], [5.203, 6.975, 6.175], [5.886, 4.668, 13.613], [8.313, 3.641, 8.144], [6.362, 0.391, 11.164], [7.637, 6.9, 14.941], [0.012, 2.103, 8.169], [0.859, 7.844, 10.862], [4.516, 6.73, 7.615], [3.172, 1.799, 6.296], [5.078, 5.465, 5.55], [3.427, 1.845, 7.907], [1.504, 5.365, 10.688], [10.08, 3.651, 10.132], [3.462, 0.288, 5.739], [4.916, 3.97, 7.862], [7.746, 9.981, 13.219], [5.604, 8.569, 12.239], [9.313, 2.744, 9.037], [2.106, 6.83, 10.576], [0.502, 9.185, 8.477], [3.211, 2.567, 16.956], [4.308, 4.22, 22.691], [1.831, 2.465, 24.449], [4.64, 5.97, 24.502], [9.89, 2.463, 24.503], [1.832, 5.967, 24.449], [2.781, 0.727, 18.846], [6.999, 4.333, 20.434], [3.197, 9.467, 22.976], [7.08, 9.468, 24.447], [5.785, 7.716, 24.077], [0.534, 4.212, 24.078], [4.308, 0.718, 22.692], [1.78, 7.718, 22.49], [0.533, 7.713, 24.077], [5.275, 1.14, 19.334], [7.868, 2.443, 20.743], [0.536, 0.713, 24.078], [8.448, 9.466, 22.975], [9.514, 2.187, 16.693], [3.365, 7.698, 18.948], [9.56, 0.714, 22.691], [9.456, 2.378, 18.743], [7.03, 7.713, 22.49], [5.828, 9.203, 19.986], [1.831, 9.465, 24.449], [8.172, 0.561, 18.811], [7.082, 5.968, 24.45], [8.213, 5.87, 20.826], [2.979, 9.524, 20.798], [3.836, 2.559, 18.851], [4.362, 9.608, 16.994], [2.852, 4.472, 18.885], [1.669, 7.775, 20.338], [1.349, 4.296, 20.324], [3.197, 5.969, 22.976], [5.783, 0.716, 24.078], [4.639, 9.466, 24.502], [7.078, 2.465, 24.447], [4.14, 9.718, 18.984], [9.581, 9.436, 19.179], [9.891, 5.964, 24.5], [1.78, 4.216, 22.492], [0.168, 0.669, 18.754], [8.447, 2.463, 22.977], [8.448, 5.964, 22.975], [4.637, 2.47, 24.504], [8.218, 9.418, 20.858], [2.893, 2.529, 20.728], [0.191, 4.031, 18.594], [9.558, 4.212, 22.692], [7.943, 3.98, 18.58], [3.198, 2.468, 22.975], [7.03, 0.715, 22.491], [0.272, 2.486, 20.523], [5.782, 4.217, 24.079], [6.812, 5.107, 17.386], [7.028, 4.218, 22.493], [0.512, 6.113, 20.41], [1.78, 0.718, 22.491], [9.559, 7.715, 22.688], [7.1, 7.566, 20.237], [2.962, 6.024, 20.917], [6.07, 6.607, 18.405], [6.925, 0.537, 20.326], [0.679, 8.25, 18.492], [4.309, 7.718, 22.689], [9.89, 9.464, 24.502], [1.46, 0.77, 20.385], [5.395, 4.031, 19.076], [4.284, 5.89, 19.409], [5.683, 5.982, 20.808], [8.009, 0.983, 15.0], [2.464, 7.443, 13.896], [9.957, 4.283, 15.97], [0.041, 7.034, 15.522], [1.172, 2.136, 16.62], [0.1, 6.166, 18.069], [2.258, 9.638, 13.224], [4.631, 2.037, 15.538], [8.115, 5.682, 15.99], [6.384, 9.213, 16.312], [0.409, 9.452, 20.713], [3.536, 5.742, 14.73], [2.205, 4.956, 16.401], [8.416, 7.857, 18.799], [9.825, 9.351, 13.119], [4.102, 3.257, 12.676], [3.422, 9.896, 15.077], [2.38, 7.835, 16.775]]}, "structure_after_r2SCAN": {"cell_angstrom": [10.5, 10.5, 30.0], "elements": "Si Si O O O O Si Si O Si Si Si O O Si O O O O O Si Si Si O Si Si O O Si Si O Si O O O O O Si Si O O O O O O O O O O O Si O Si O O O Si O O O Si O O O O O O O O Si Si O O O O O O O O Hf Hf O Hf Hf O O Hf O O Hf Hf O O O Hf O O O O O O O Hf O O Hf Hf Hf Hf O O Hf Hf O O O Hf Hf O O O O O O Hf O O Hf Hf O O O O Hf O O Hf O O O Hf O Hf O Ag Ag Ag Ag Ag Ag O Ag O Ag O O Ag O Ag O Ag Ag", "tags": "010100010111011111010101011000001110111100011011101101011010000110011010122222112222222112211212121211111112222112212221112122121212211111221111111111111111111111", "positions_angstrom": [[0.085, 1.847, 6.568], [0.997, 9.195, 9.998], [5.733, 1.923, 9.23], [1.652, 3.274, 12.008], [9.48, 2.924, 5.936], [9.494, 8.159, 6.508], [8.336, 3.964, 6.563], [9.398, 6.289, 12.519], [6.788, 7.422, 6.278], [3.135, 2.77, 11.573], [6.811, 1.76, 10.423], [2.016, 10.465, 11.675], [6.843, 3.628, 5.989], [3.568, 6.776, 11.332], [5.095, 7.43, 11.091], [4.873, 4.35, 15.63], [6.382, 6.499, 10.663], [8.014, 6.404, 13.325], [8.656, 5.58, 6.459], [8.231, 7.949, 15.551], [0.212, 9.227, 6.859], [0.526, 4.218, 11.32], [4.4, 2.756, 8.835], [10.087, 4.776, 12.536], [8.275, 7.118, 6.94], [7.794, 7.224, 10.179], [0.473, 10.446, 10.97], [4.267, 8.167, 5.496], [3.259, 9.254, 6.247], [3.869, 7.798, 8.615], [1.657, 8.867, 6.135], [5.261, 3.991, 6.25], [6.511, 2.478, 14.019], [9.005, 6.457, 10.936], [-0.046, 7.244, 13.272], [4.216, 2.88, 5.625], [7.764, 8.732, 10.804], [6.865, 9.516, 11.935], [4.928, 5.489, 14.43], [3.604, 3.334, 10.121], [1.594, 2.156, 6.019], [10.28, 0.24, 6.372], [2.362, 7.375, 9.043], [4.9, 8.246, 9.73], [2.565, 9.481, 10.462], [8.092, 7.309, 8.56], [8.314, 1.701, 9.8], [2.988, 1.196, 11.485], [6.662, 3.036, 11.438], [3.715, 9.208, 7.817], [5.874, 3.311, 12.834], [5.92, 6.712, 14.908], [5.203, 6.975, 6.175], [5.754, 4.874, 13.168], [8.313, 3.641, 8.144], [6.442, 0.417, 11.239], [7.575, 6.671, 14.877], [0.012, 2.103, 8.169], [0.81, 7.793, 10.838], [4.516, 6.73, 7.615], [3.172, 1.799, 6.296], [5.078, 5.465, 5.55], [3.427, 1.845, 7.907], [1.441, 5.348, 10.618], [10.097, 3.556, 10.2], [3.462, 0.288, 5.739], [4.916, 3.97, 7.862], [7.578, 9.78, 13.342], [5.545, 8.527, 12.201], [9.313, 2.744, 9.037], [2.08, 6.798, 10.538], [0.502, 9.185, 8.477], [3.217, 1.694, 16.217], [4.158, 3.376, 21.966], [1.682, 1.62, 23.723], [4.49, 5.125, 23.777], [9.74, 1.618, 23.778], [1.682, 5.123, 23.724], [2.622, -0.081, 18.149], [6.847, 3.498, 19.714], [3.048, 8.622, 22.25], [6.93, 8.624, 23.722], [5.636, 6.871, 23.352], [0.384, 3.368, 23.353], [4.158, -0.127, 21.966], [1.63, 6.873, 21.765], [0.383, 6.869, 23.352], [5.109, 0.332, 18.752], [7.769, 1.607, 20.022], [0.386, -0.132, 23.353], [8.298, 8.621, 22.25], [9.513, 1.76, 16.016], [3.28, 6.879, 18.273], [9.41, -0.13, 21.965], [9.32, 1.6, 18.106], [6.881, 6.869, 21.765], [5.735, 8.367, 19.284], [1.682, 8.62, 23.723], [7.992, -0.245, 18.031], [6.932, 5.124, 23.725], [8.07, 4.998, 20.115], [2.81, 8.693, 20.097], [3.696, 1.716, 18.161], [4.356, 8.978, 16.436], [2.714, 3.626, 18.148], [1.512, 6.942, 19.595], [1.235, 3.482, 19.641], [3.047, 5.125, 22.251], [5.633, -0.129, 23.353], [4.49, 8.621, 23.777], [6.928, 1.62, 23.722], [4.034, 8.936, 18.381], [9.397, 8.627, 18.355], [9.741, 5.119, 23.775], [1.63, 3.372, 21.767], [0.003, -0.098, 18.012], [8.297, 1.618, 22.251], [8.298, 5.12, 22.25], [4.488, 1.625, 23.778], [8.113, 8.619, 20.113], [2.735, 1.72, 20.016], [0.05, 3.241, 17.967], [9.408, 3.367, 21.966], [7.784, 3.122, 17.866], [3.048, 1.624, 22.25], [6.88, -0.129, 21.766], [0.118, 1.664, 19.834], [5.633, 3.373, 23.354], [6.63, 4.21, 16.651], [6.878, 3.373, 21.767], [0.376, 5.312, 19.735], [1.63, -0.126, 21.766], [9.409, 6.87, 21.963], [6.992, 6.715, 19.544], [2.813, 5.159, 20.176], [6.092, 5.674, 17.821], [6.821, -0.295, 19.614], [0.541, 7.435, 17.609], [4.159, 6.873, 21.964], [9.74, 8.619, 23.777], [1.281, -0.061, 19.655], [5.251, 3.177, 18.323], [4.162, 5.034, 18.696], [5.51, 5.103, 20.138], [8.336, 0.856, 14.652], [2.221, 7.587, 13.412], [9.985, 3.95, 15.08], [0.075, 7.254, 15.486], [1.129, 1.609, 15.886], [-0.19, 5.289, 17.458], [1.859, 9.964, 13.191], [4.946, 1.538, 15.07], [7.974, 5.214, 15.586], [6.27, 9.424, 15.316], [0.26, 8.59, 19.871], [3.381, 5.846, 14.179], [2.272, 4.212, 15.76], [8.395, 6.927, 18.197], [9.912, 9.494, 13.342], [4.279, 2.998, 12.659], [3.135, 9.76, 14.904], [2.851, 7.04, 16.085]]}, "run_times": ["melt and quench of 2 cells with the learned potential PET-MAD, 64 runs (162 atoms): 2,714 to 6,648 s each on 4 vCPUs (AMD EPYC, Intel Xeon).", "r²SCAN relaxation, 126 runs (162 atoms): 126 to 1,139 s each on 16 vCPUs (AMD EPYC, Intel Xeon).", "HSE06 single point, 3 runs (162 atoms): 479 to 527 s each on 16 vCPUs (AMD EPYC)."]}